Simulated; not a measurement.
{"formula": "BaO", "space_group": "Fm-3m", "property": "point defect", "of": {"defect": "S on O's site"}, "method": {"name": "r²SCAN supercell at one k-point, searched from several starting structures in PBEsol, relaxed in VASP, given its energies by single points in our DFT code, corrected for its size, and set against HSE06's band edges", "program": "VASP 6.6.1 for the supercells' structures, with our DFT code for their energies, our DFT code for the band edges and the permittivity, and pydefect 0.10.1 for the correction", "known_error": "This sort of defect wasn't checked systematically, but donors' levels deeper than 0.1 eV were 0.4 eV from measured ones on average, and anion vacancies' 0.6 eV; formation energies were 0.5 eV off for Schottky and Frenkel pairs, nearly all in halides, and a like calculation of neutral oxygen vacancies was 0.8 eV off. All those tests but the oxygen vacancies' had VASP's energies for the supercells, and not our DFT code's. The cells weren't relaxed again in our DFT code, which would usually change the energies only slightly."}, "notes": ["O₂ is taken as no richer than at 1000 K and 1 bar, and all else is at 0 K.", "The remaining notes are on the crystal's structure and ground state.", "The gap in r²SCAN is typically 20 to 30% too narrow, by our tests."], "caution": "Some of these results are doubtful; see the notes after them.", "structure": {"cell": {"a": 5.544}, "sites": [["Ba", "4a", 0, 0, 0], ["O", "4b", 0.5, 0.5, 0.5]], "relaxed_in": "r²SCAN", "starting_structure": "a measured one from the Crystallography Open Database"}, "values": {"host_band_gap_eV": 3.32, "stable_charges": [2, 0], "transition_levels": [{"charges": "+2/0", "above_valence_band_eV": 0.44, "below_conduction_band_eV": 2.89}], "formation_energy_with_fermi_level_at_valence_band_top_eV": {"+2": 0.36, "0": 1.24}, "formation_energy_with_fermi_level_in_mid_gap_eV": 1.24, "growth_for_these_energies": {"favours_the_defect": "most", "chemical_potentials_from_elements_at_0_K_eV": {"S": -1.8, "O": -2.46}, "in_equilibrium_with": ["solid BaS from the Materials Project"]}}, "ground_state": {"method": "r²SCAN", "program": "our DFT code", "energy_above_hull_meV_per_atom": 0, "magnetic_order": "none"}, "notes_on_the_results": {"notes": ["Charges from +2 to −2 were calculated, in a supercell of 54 atoms whose images lie 11.8 Å apart. There, at one mean-value k-point, away from Γ, VASP relaxed 14 defect structures with PBEsol, and then, with r²SCAN, the best at each charge that the defect held. A relaxation stops, often at its first step in the second functional, once it is predicted to gain under 4 meV more in the first or 8 meV in the second, and that gain is counted. One that runs out of steps may have up to 50 meV left. The size correction (after Kumagai and Oba) uses a static permittivity of 59.", "Aligned by the mean electrostatic potential, HSE06's valence-band top lies 0.71 eV below r²SCAN's, and its conduction-band bottom 0.29 eV above r²SCAN's, whose gap is 2.32 eV with the supercell's settings. Unless it is said below, a deep level stays put while those edges move, so its depth changes by that edge's shift.", "The formation energies and levels are from single points in our DFT code with r²SCAN, at the same k-point, on the structures that VASP relaxed: the perfect cell's and the defect's at charges of +2 and 0, and also as the trapped hole distorts it. The elements' energies are our DFT code's too, as the chemical potentials are. The structures, the spins, the orbitals that decide which states count and the relaxation that follows a capture are VASP's. So are r²SCAN's own gap and band edges above.", "The level (+2/0) takes more than one electron at once (negative U), and there the charge +1 lies 0.24 eV higher with its hole self-trapped (and its self-interaction taken out).", "At a charge of 0, it has 6 Ba at 2.96 Å, where O had 6 Ba at 2.77 Å. At a charge of +2, it has 1 O at 1.70 Å and 2 Ba at 2.91 Å, where O had 6 Ba at 2.77 Å (of which 4 Ba are now 3.02 to 3.21 Å away), and lies 0.5 Å off the site, and one O atom has moved 1.7 Å towards the defect's site.", "The following capture's numbers are only for information, and aren't settled, since one of its two states is never stable. At a charge of +1 the defect can capture an electron from the conduction-band bottom, which frees 3.12 eV. The atoms then move, by 3.5 amu^½ Å in mass-weighted distance, and give 0.90 eV to phonons, so the emission peaks at 2.23 eV. Of that relaxation, 0.42 eV is the correction for the cell's size, mostly for the ions' polarisation beyond it. The motion and its forces are only those within the cell. By the forces that set off that motion, the phonons' mean energy is 31 meV, and so the Huang–Rhys factor is 29. That makes the band 0.39 eV wide at half its height in the cold, and 0.54 eV at 300 K. The two states' parabolas cross 1.4 eV up, which is the classical barrier to capture without light. Any error in HSE06's gap passes into these energies. This capture is at the level (+1/0), 0.20 eV above the valence-band top and 3.12 eV below the conduction-band bottom. That isn't among the levels above, since the state at a charge of +1 misses being stable by 0.24 eV where it comes nearest. In that state the hole traps itself. 62% of its orbital is on one O, with 23% in all on two more O, up to 5.6 Å away. The first O's 6 bonds to Ba, of 2.75 to 2.80 Å, change by between −0.09 and +0.15 Å.", "With the Fermi level at the valence-band top, the formation energy is 1.03 eV at a charge of +1. By these runs that charge is never stable.", "The level (+2/0) lies inside r²SCAN's own valence band, and would leave the gap if it moved with that edge to HSE06's. An electron that might trap itself beside it wasn't sought. Only the nearest neighbours are listed, so longer bonds may be left out. HSE06 often makes so wide a gap too narrow, by a few tenths of an eV or, in the widest, by over 2 eV, so levels may lie further from one edge or both than is given, and one just inside the true gap may be missed. The edges' error also passes into the formation energies of charged states, and of those with a shallow or localised carrier."]}, "run_times": {"this_property": ["Our DFT code, r²SCAN single point, 5 runs: from 3 s (2 atoms, 6×6×6 k-mesh) to 24 s (54 atoms, 1 k-point) on 4 vCPUs (Intel Xeon), summing to 72 s.", "Our DFT code, HSE06 single point (2 atoms, 6×6×6 k-mesh): 3 s on 16 vCPUs (AMD EPYC).", "Our DFT code, r²SCAN single point with band energies, 2 runs (2 atoms, 432 k-points): 3 s (bands at 4 k-points) and 3 s (bands at 37 k-points) on 4 vCPUs (Intel Xeon).", "Our DFT code, r²SCAN DFPT Γ-point phonons, permittivity and Born charges with their ground state (2 atoms, 7×7×7 k-mesh, further k-points of its own for the field's response): 7 s on 4 vCPUs (Intel Xeon).", "pydefect, finite-size charge corrections, 17 runs: 1 to 3 s each on 4 vCPUs (AMD EPYC), summing to 31 s.", "Its runs, timed or not, include those on the perfect crystal, and any on an element, but not those behind its hull of competing phases."]}}